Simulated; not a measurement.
{"formula": "NpCl6", "space_group": "R-3", "property": "electric field gradients and quadrupole couplings", "method": {"name": "r²SCAN+rVV10", "program": "dft", "known_error": "In our tests on 74 crystals, none a known magnet or with a U, 83 quadrupole couplings lay typically 10% from the measured ones, but small ones can be far off, and in four salts with nearly degenerate d orbitals Fe's Mössbauer splittings were mostly 1.6 to 3 times too large."}, "notes": ["The gradients are for atoms at rest. Vzz is the tensor's principal value of largest size. A coupling is the size of eQVzz/h, for the isotope's tabulated quadrupole moment Q (Stone, IAEA, INDC(NDS)-0833, 2021).", "Spin–orbit coupling is left out, which can move the gradients at and beside Np. In our tests it moved some heavy elements' by next to nothing, and Bi's in Bi₂Se₃ by over half.", "The gradients are those of the magnetic state, whose order, uneven filling of the orbitals or slight distortion can give a site a gradient or an asymmetry that the structure's symmetry forbids. Where it makes a site's atoms differ, the largest is given. An NQR line leaves out the hyperfine field of that order, which would split it.", "The remaining notes are on the crystal's structure and ground state.", "A partly filled 5f shell has several states in r²SCAN, and a calculation can end in one that is up to 0.1 eV per atom above the lowest, with another gap and another ranking of the magnetic orders.", "The ground state's moments on neptunium are the spins alone, without the orbital moments that spin–orbit coupling brings. The real moments on neptunium, and their order, may be quite different, or they may vanish.", "r²SCAN puts the filled 5f levels of neptunium too high and the empty ones too low, so the real gap may be much wider than r²SCAN's, as it was by 1.5 to 2 eV in our tests of three dioxides.", "With spin–orbit coupling a gap in r²SCAN+rVV10 is usually too narrow, so it needn't be nearer the real one than the gap without.", "r²SCAN+rVV10 can choose the wrong magnetic order, or give one to a crystal that really has none."], "values": {"sites": {"Np": {"Vzz_1e21_V_per_m2": null}, "Cl": {"Vzz_1e21_V_per_m2": 7.59, "asymmetry": 0.02, "Vzz_axis": "towards a neighbouring Np", "isotope": "35Cl", "quadrupole_coupling_size_MHz": 15.0, "highest_NQR_line_MHz": 7.5}}}, "structure": {"cell": {"a": 6.28, "c": 17.398}, "sites": [["Np", "3a", 0, 0, 0], ["Cl", "18f", 0.0184, 0.3476, 0.585]], "relaxed_in": "r²SCAN+rVV10", "starting_structure": "a calculated one, made by putting other elements into a structure from the Materials Project or the Crystallography Open Database and relaxing it with the learned potential PET-OMat"}, "ground_state": {"method": "r²SCAN+rVV10", "program": "dft", "energy_above_hull_meV_per_atom": 0, "magnetic_order": "antiferromagnetic"}, "notes_on_the_results": {"notes": ["In 10²¹ V/m², Vzz comes out as −2.57 (asymmetry 0.00) at Np. That isn't given as a value, since the f shell may be partly filled, and this calculation can't be relied on for which of its orbitals are filled.", "Among the atoms of Cl, Vzz lies along 3 different directions.", "By Löwdin's projections, Cl's p orbital along the axis of Vzz holds 1.61 electrons, and the two across it 1.77 each on average. These counts move charge from anions to cations, so they compare only between sites with like neighbours, and to about 0.03 electron. In our tests an imbalance of under 0.2 electron followed the gradient poorly."]}, "run_times": {"this_property": ["r²SCAN+rVV10 single point with electric field gradients (14 atoms, 108 k-points, spin-polarised): 30 s on 16 vCPUs (Intel Xeon).", "r²SCAN+rVV10 single point (14 atoms, 108 k-points, spin-polarised): 24 s on 16 vCPUs (Intel Xeon).", "Together these used 14 vCPU-minutes."]}}